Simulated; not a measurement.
{"formula": "CuPdSbS3", "space_group": "P2_12_12_1", "property": "point defect", "of": {"defect": "interstitial Sb"}, "method": {"name": "HSE06 supercell at one k-point, with the atoms held where r²SCAN left them after a search in PBEsol, and corrected for its size", "program": "VASP 6.6.1, with our DFT code for the band gap and the permittivities, and pydefect 0.10.1 for the correction"}, "notes": ["Charges from +3 to −1 were calculated, in a supercell of 96 atoms whose images lie 12.6 Å apart. There, at one mean-value k-point, away from Γ, VASP relaxed 21 defect structures with PBEsol, and then, with r²SCAN, the best at each charge that the defect held. A relaxation stops, often at its first step in the second functional, once it is predicted to gain under 4 meV more in the first or 8 meV in the second, and that gain is counted. One that runs out of steps may have up to 50 meV left. The size correction (after Kumagai and Oba) uses a static permittivity of 20 to 29 by axis.", "Each charge's spin was chosen at a k-point that splits degenerate levels, and in PBEsol unless another came close there, so a higher one may be the true one. Only its likeliest places were calculated, so a lower one may have been missed. Only the nearest neighbours are listed, so longer bonds may be left out.", "The remaining notes are on the crystal's structure and ground state.", "r²SCAN puts Cu's and Ag's filled d levels too high, so such a compound's gap is typically 0.6 to 1.1 eV too narrow, and can close."], "values": {"host_band_gap_eV": 1.34, "stable_charges": [2, 1, -1], "transition_levels": [{"charges": "+2/+1", "above_valence_band_eV": 0.31, "below_conduction_band_eV": 1.03}, {"charges": "+1/-1", "above_valence_band_eV": 0.94, "below_conduction_band_eV": 0.4}]}, "structure": {"cell": {"a": 5.013, "b": 7.557, "c": 12.714}, "sites": [["Cu", "4a", 0.0266, 0.1184, 0.4361], ["Pd", "4a", 0.0059, 0.6303, 0.7508], ["Sb", "4a", 0.0417, 0.1241, 0.1278], ["S", "4a", 0.2203, 0.1284, 0.9134], ["S", "4a", 0.2284, 0.6295, 0.9161], ["S", "4a", 0.2491, 0.379, 0.7054]], "relaxed_in": "r²SCAN", "starting_structure": "a calculated one from the Open Quantum Materials Database"}, "ground_state": {"method": "r²SCAN", "program": "our DFT code", "energy_above_hull_meV_per_atom": 0, "magnetic_order": "none"}, "notes_on_the_results": {"notes": ["VASP then ran HSE06 on six of the defect's structures and on the perfect cell, with the atoms held. Those are the states that were stable in r²SCAN or might become so, and the hybrid hasn't tested any other charge. The valence-band top is the perfect cell's highest level, moved by r²SCAN's step from its k-point to the true top, and the gap of 1.3 eV is HSE06's by our DFT code. These values leave out spin–orbit coupling, which narrows the ground state's gap by 0.03 eV.", "As the Fermi level rises through the gap, the defect's charge goes from +2 to +1, then −1. (+2/+1) lies 0.31 eV above the valence-band top and 1.03 eV below the conduction-band bottom. (+1/−1) lies 0.94 eV above the valence-band top and 0.40 eV below the conduction-band bottom. It takes more than one electron at once (negative U), and there the charge 0 lies 0.37 eV higher.", "Counting from the valence-band top, the study from r²SCAN's energies, in the same gap, has (+3/+1) at 0.19 eV; (+1/−1) at 1.01 eV.", "At a charge of +2, with one unpaired electron and 44% of the atoms' spin on two Sb and one Pd, it has 4 S at 2.45 to 2.99 Å, 1 Cu at 2.78 Å and 1 Sb at 2.84 Å, and one Sb atom has moved 0.9 Å away from it. At a charge of +1, it has 2 S at 2.45 to 2.59 Å, 1 Sb at 2.83 Å and 1 Cu at 2.88 Å, and one Sb atom has moved 1.0 Å away from it. At a charge of −1, it has 1 S at 2.35 Å, 1 Cu at 2.56 Å, 1 Pd at 2.56 Å and 1 Sb at 2.82 Å, and one S atom has moved 1.4 Å away from it."], "on_the_method": {"known_error": "This sort of defect wasn't checked systematically, but donors' levels deeper than 0.1 eV were 0.3 eV from measured ones on average, and anion vacancies' 0.5 eV."}}, "run_times": {"this_property": ["Our DFT code, r²SCAN single point (24 atoms, 24 k-points): 25 s on 4 vCPUs (Intel Xeon 6975P-C).", "Our DFT code, HSE06 single point with band energies (24 atoms, 54 k-points, bands at 3 k-points): 5.2 min on 32 vCPUs (Intel Xeon).", "Our DFT code, r²SCAN single point with band energies (24 atoms, 48 k-points, bands at 4 k-points): 47 s on 4 vCPUs (Intel Xeon).", "Our DFT code, r²SCAN DFPT Γ-point phonons, permittivity and Born charges with their ground state (24 atoms, 96 k-points, further k-points of its own for the field's response): 9.1 min on 16 vCPUs (Intel Xeon).", "pydefect, finite-size charge corrections, 31 runs: 2 to 4 s each on 4 vCPUs, summing to 75 s.", "Its runs, timed or not, include those on the perfect crystal, and the semilocal search for the defect's structures."]}}